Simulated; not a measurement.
{"formula": "Ti6FePd", "space_group": "C2/m", "property": "plasma frequency and Fermi velocity", "method": {"name": "r²SCAN", "program": "The DFT code and BoltzTraP2 26.3.1", "known_error": "In our tests on 28 metals, its plasma frequencies missed the measured ones by 13% in the median and were mostly too high, most of all in the magnets Fe and FeSn, at 1.7 and 2.6 times the measured."}, "notes": ["BoltzTraP2 interpolated the bands from 1282 irreducible k-points. The sums over the Fermi surface are at 300 K, without spin–orbit coupling. The plasma frequency is Drude's, unscreened. All electrons are taken to have one mean free path λ, which isn't calculated. Correlations that make electrons heavier are left out.", "The remaining notes are on the crystal's structure and ground state.", "r²SCAN puts the magnetic metals Cr, Fe and Co too low in energy beside many of their compounds, so one that has been made can seem unstable, most of all where that element is among its competing phases."], "structure": {"cell": {"a": 5.526, "b": 8.701, "c": 5.255, "beta": 99.78}, "sites": [["Ti", "4i", 0.2456, 0, 0.4127], ["Ti", "8j", 0.1315, 0.2123, 0.756], ["Fe", "2a", 0, 0, 0], ["Pd", "2b", 0, 0.5, 0]], "relaxed_in": "r²SCAN", "starting_structure": "a calculated one from the Alexandria database"}, "values": {"plasma_frequency_eV": 2.69, "rms_fermi_velocity_1e5_m_per_s": 2.31, "resistivity_times_mean_free_path_1e-16_ohm_m2": 16.9, "lowest_plasma_frequency_eV": 2.36, "highest_plasma_frequency_eV": 3.23, "resistivity_times_mean_free_path_along_best_axis_1e-16_ohm_m2": 12.7, "resistivity_times_mean_free_path_along_worst_axis_1e-16_ohm_m2": 20.8}, "ground_state": {"method": "r²SCAN", "program": "dft", "energy_above_hull_meV_per_atom": 107, "magnetic_order": "none"}, "notes_on_the_results": {"notes": ["The plasma frequency is 3.23 eV at 5° from the normal to the bc plane, 2.40 along b and 2.36 at 5° from c, with a root mean square of 2.69. On their own k-mesh, these sums have 0.81 states per eV and atom at the Fermi level.", "The resistivity times λ is 12.7 × 10⁻¹⁶ Ω m² at 6° from the normal to the bc plane, 20.0 along b and 20.8 at 6° from c, with a harmonic mean of 16.9."]}, "run_times": {"this_property": ["r²SCAN single point with band energies, 5 runs (8 atoms, 336 k-points): from 13 s (bands at 320 k-points) to 31 s (bands at 1,282 k-points) on 16 vCPUs (Intel Xeon), summing to 1.8 min.", "BoltzTraP2, band interpolation and Boltzmann transport, 3 runs (8 atoms): from 6 s (6 bands, 174 irreducible k-points) to 12 s (6 bands, 1,282 irreducible k-points) on 4 vCPUs (AMD EPYC), summing to 24 s.", "Together these used 31 vCPU-minutes."]}}